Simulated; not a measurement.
{"formula": "Na4Ba2SrAs4", "space_group": "Immm", "property": "electric field gradients and quadrupole couplings", "method": {"name": "r²SCAN+rVV10", "program": "dft", "known_error": "In our tests on 74 crystals, 83 quadrupole couplings of various elements lay typically 10% from the measured ones, and within 25% four times in five, though small ones can be far off."}, "notes": ["The gradients are for atoms at rest. Vzz is the tensor's principal value of largest size. A coupling is the size of eQVzz/h, for the isotope's tabulated quadrupole moment Q (Stone, IAEA, INDC(NDS)-0833, 2021). A site's number counts its element's sites in the structure's order."], "caution": "Some of these results are doubtful; see the notes after them.", "structure": {"cell": {"a": 4.932, "b": 7.426, "c": 15.993}, "sites": [["Na", "8l", 0, 0.2009, 0.1747], ["Ba", "4i", 0, 0, 0.3731], ["Sr", "2b", 0, 0.5, 0.5], ["As", "4g", 0, 0.3303, 0], ["As", "4j", 0.5, 0, 0.2031]], "relaxed_in": "r²SCAN+rVV10", "starting_structure": "a calculated one from the Open Quantum Materials Database"}, "values": {"sites": {"Na": {"Vzz_1e21_V_per_m2": 0.46, "asymmetry": 0.88, "isotope": "23Na", "quadrupole_coupling_size_MHz": 1.16, "highest_NQR_line_MHz": 0.65}, "Ba": {"Vzz_1e21_V_per_m2": -3.3, "asymmetry": 0.94, "isotope": "137Ba", "quadrupole_coupling_size_MHz": 18.8, "highest_NQR_line_MHz": 10.7}, "Sr": {"Vzz_1e21_V_per_m2": -8.22, "asymmetry": 0.6, "isotope": "87Sr", "quadrupole_coupling_size_MHz": 60.6, "highest_NQR_line_MHz": 9.81}, "As1": {"Vzz_1e21_V_per_m2": 31.0, "asymmetry": 0.19, "Vzz_axis": "along b (towards a neighbouring As)", "isotope": "75As", "quadrupole_coupling_size_MHz": 233, "highest_NQR_line_MHz": 117}, "As2": {"Vzz_1e21_V_per_m2": -2.23, "asymmetry": 0.88, "Vzz_axis": "along a", "isotope": "75As", "quadrupole_coupling_size_MHz": 16.8, "highest_NQR_line_MHz": 9.4}}}, "ground_state": {"method": "r²SCAN+rVV10", "program": "dft", "energy_above_hull_meV_per_atom": 17, "magnetic_order": "none"}, "notes_on_the_results": {"notes": ["By Löwdin's projections, As1's p orbital along the axis of Vzz holds 0.97 electrons, and the two across it 1.48 each on average; As2's p orbital along the axis of Vzz holds 1.52 electrons, and the two across it 1.48 each on average. These counts move charge from anions to cations, so they compare only between sites with like neighbours, and to about 0.03 electron. In our tests such counts followed large changes of a gradient, but not always those of about 10%.", "Where the asymmetry is near 1, Vzz's sign and axis say little.", "The remaining notes are on the crystal's structure and ground state.", "In r²SCAN+rVV10, a gap as narrow as this crystal's is often half the real one, or less."]}, "run_times": {"this_property": ["r²SCAN+rVV10 single point with electric field gradients (11 atoms, 135 k-points): 42 s on 4 vCPUs (Intel Xeon).", "r²SCAN+rVV10 single point (11 atoms, 135 k-points): 39 s on 4 vCPUs (Intel Xeon).", "Together these used 5.4 vCPU-minutes."]}}